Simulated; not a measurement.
{"formula": "GaSb", "space_group": "F-43m", "property": "electronic permittivity and Born charges", "method": {"name": "HSE06 perturbation theory, with the ions held, on the structure from r²SCAN+rVV10", "program": "dft", "known_error": "In our tests of HSE06 on 19 crystals without moments, the electronic permittivity was typically 2% from the measured one, and at worst 35% too low."}, "notes": ["The indices and the reflectance, at normal incidence, hold well below the gap and above the vibrations, and the polarisability is by Clausius and Mossotti's relation.", "The structure's stability wasn't tested in HSE06.", "The values leave out spin–orbit coupling.", "The remaining notes are on the crystal's structure and ground state.", "Without spin–orbit coupling, a narrow gap in r²SCAN+rVV10 of a compound of Sb, Te, Hg or Tl can be too wide as well as too narrow.", "With spin–orbit coupling a gap in r²SCAN+rVV10 is usually too narrow, so it needn't be nearer the real one than the gap without."], "caution": "Some of these results are doubtful; see the notes after them.", "structure": {"cell": {"a": 6.104}, "sites": [["Ga", "4a", 0, 0, 0], ["Sb", "4c", 0.25, 0.25, 0.25]], "relaxed_in": "r²SCAN+rVV10", "starting_structure": "a calculated one from the Materials Project"}, "values": {"electronic_permittivity": 13.7, "refractive_index": 3.7, "principal_refractive_indices": [3.699, 3.699, 3.699], "birefringence": 0.0, "reflectance_below_the_gap": 0.33, "electronic_polarisability_Å3_per_formula_unit": 11.0, "electronic_permittivity_tensor": [[13.7, 0, 0], [0, 13.7, 0], [0, 0, 13.7]], "born_charges_e": [{"site": "Ga", "mean": 1.76}, {"site": "Sb", "mean": -1.76}]}, "measured": ["The measured electronic permittivity is 14.44, at 300 K (quoted by Skelton et al., arXiv:2005.00277, 2020).", "Measured: electronic permittivity 14.4 (optical dielectric constant).", "Measured: electronic permittivity 14.44 (cubic, 298 K).", "Measured: electronic permittivity 14.44.", "Measured: refractive index 4 (at 1700 nm).", "Measured: refractive index 3.82 (zincblende, at 1708 nm)."], "ground_state": {"method": "r²SCAN+rVV10", "program": "dft", "energy_above_hull_meV_per_atom": 0, "magnetic_order": "none"}, "notes_on_the_results": {"notes": ["Where the gap without exact exchange is narrow or closed, as it is here, HSE06's electronic permittivity can be far off."]}, "run_times": {"this_property": ["HSE06 single point (2 atoms, 5×5×5 k-mesh): 5 s on 16 vCPUs (Intel Xeon).", "HSE06 DFPT permittivity and Born charges with their ground state (2 atoms, 5×5×5 k-mesh, 8×8×8 k-mesh for the field's response in a reduced basis, 3×3×3 k-mesh for the exact exchange in that response): 35 s on 16 vCPUs (Intel Xeon).", "Together these used 11 vCPU-minutes."]}}